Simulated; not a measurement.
{"reaction": "AsCl2(OEt) → AsCl2 + OEt", "what": "Loss of OEt from dichloro(ethoxy)arsine as a radical, in the gas", "ligands": {"OEt": "ethoxo"}, "about": "Each species is calculated as one uncharged molecule in vacuum, in its lowest form found, whatever its form in a real solid, liquid or vapour. Molecules are chosen to fill series, and some have never been made.", "series": ["Loss of OEt from MCl2(OEt) as a radical, in the gas", "Loss of X from AsCl2X as a radical, in the gas", "Loss of OEt from As(OEt)Z2 as a radical, in the gas"], "method": {"program": "The DFT code, in Gaussian basis sets, with all electrons and scalar relativity (X2C).", "structures": "Shapes, conformers and spins were searched with the learned potential OrbMol-v2. The lowest few of each spin were then relaxed in PBE0-D3(BJ), which also gave the harmonic vibrations. That used x2c-TZVPPall on C and H, and the energies' basis on other atoms.", "energies": "Single points on those structures, each with a search for lower electronic states, in x2c-TZVPPall (quadruple zeta from K on) with added diffuse functions, and with no counterpoise correction. Open shells are unrestricted, and so is a singlet where that lowers it. Each species has the spin that is lowest in ωB97M-V, which is the main method. ωB97M(2) is a double hybrid.", "CCSD(T)": "On restricted Hartree–Fock orbitals, in x2c-TZVPPall, plus MP2's change on going to x2c-QZVPPall with added diffuse functions. Hf to Hg instead have cc-pwCVTZ-PP and cc-pwCVQZ-PP, with core potentials. The valence is correlated, with any shells just under it, and the rest is frozen. It isn't extrapolated to a complete basis.", "thermal_terms": "An ideal gas at 1 bar, of rigid rotors with PBE0-D3(BJ)'s unscaled harmonic vibrations. The entropy of modes under about 100 cm⁻¹ is damped by Grimme's formula. Only one conformer counts, so entropies and free energies of floppy molecules are rough. All the methods share these terms, and the spin–orbit shift.", "charges_and_bond_orders": "Intrinsic charges and spin populations come from the DFT code's own form of intrinsic atomic orbitals, and bond orders are Wiberg–Mayer indices in similar orbitals.", "spin_orbit_coupling": "Only degenerate radicals' first-order lowering is counted, from their PBE0 orbitals, or for a free atom from the DFT code's built-in PBE atom."}, "check_against_measurements": "This reaction counts as unchecked, as the check had too few cases like it. On 36 measured main-group bond enthalpies (nearly all to H, halogens or alkyls, and none of them to Ga or In), ωB97M-V is off by a mean of 10 kJ/mol (3.1%), and passes the marks that were set beforehand.", "check_of_the_search": "Of 139 random reactions that were searched again, with 2.5 times the effort and other random starts, 0 of 263 species and 2 of 32 saddles came out over 4 kJ/mol lower. The largest fall in a barrier was 41 kJ/mol (13%). The reaction enthalpies moved by a mean of 0.1 kJ/mol (0.04%). That leaves out 1 whose repeat hadn't ended.", "products_less_reactants": {"enthalpy_at_298_K_kJ_per_mol": {"ωB97M-V": 304.4, "PBE0-D3(BJ)": 292.3, "r²SCAN-D4": 289.6, "ωB97M(2)": 319.1, "CCSD(T)": 315.1}, "agreement": "The 5 values agree on its sign. They span 30 kJ/mol, or 10% of ωB97M-V's.", "its_parts_kJ_per_mol": {"ωB97M-V electronic energy": 319.6, "spin–orbit shift": 0.0, "PBE0-D3(BJ) zero-point energy": -17.6, "heating to 298 K": 2.4}, "PBE0-D3(BJ)_entropy_at_298_K_J_per_mol_K": 190, "ωB97M-V_Gibbs_energy_at_1_bar_kJ_per_mol": {"298 K": 248, "500 K": 208, "700 K": 169}, "D3(BJ)_dispersion's_part_of_PBE0's_value_kJ_per_mol": 11.2}, "the_broken_bond_in_PBE0-D3(BJ)": {"ligand": "OEt", "distances_Å": {"As–O": 1.741}, "bond_order": 0.9, "relaxed_force_constant_N_per_m": 390, "ligand's_intrinsic_charge_e": -0.34, "ligand's_Bader_charge_e": -0.55, "electronic_energy_to_part_the_unrelaxed_fragments_kJ_per_mol": 321, "their_relaxation_afterwards_kJ_per_mol": {"the rest": -3, "the ligand": -12}}, "ceilings_on_the_rate": {"method": "A rough ceiling, as no path was searched: the equilibrium constant, times the rate at which the two products would rejoin if every collision of hard spheres 5 Å across did so, and at most kT/h. A barrier to rejoining, a change of spin or the need to line up makes the real rate lower, perhaps by powers of ten. It's the forward rate alone, in the high-pressure limit, so a small molecule at a reactor's pressure can be far slower, and a surface far faster. The rates aren't checked against measurements, and an error of 10 kJ/mol changes one 8-fold at 300 °C. The methods share their entropies, whose error can be tenfold too, and isn't in the spread.", "200 °C": {"log10_of_the_rate_per_s": {"ωB97M-V": -13.7, "PBE0-D3(BJ)": -12.4, "r²SCAN-D4": -12.1, "ωB97M(2)": -15.4, "CCSD(T)": -14.9}, "spread_across_methods_in_powers_of_ten": 3.3, "in_ωB97M-V": {"set_by": "the products' parting", "ΔH_kJ_per_mol": 303, "log10_of_the_prefactor_of_exp(−ΔH/RT)_per_s": 19.8}}, "300 °C": {"log10_of_the_rate_per_s": {"ωB97M-V": -7.9, "PBE0-D3(BJ)": -6.8, "r²SCAN-D4": -6.5, "ωB97M(2)": -9.2, "CCSD(T)": -8.8}, "spread_across_methods_in_powers_of_ten": 2.7, "in_ωB97M-V": {"set_by": "the products' parting", "ΔH_kJ_per_mol": 303, "log10_of_the_prefactor_of_exp(−ΔH/RT)_per_s": 19.7}}, "400 °C": {"log10_of_the_rate_per_s": {"ωB97M-V": -3.8, "PBE0-D3(BJ)": -2.8, "r²SCAN-D4": -2.6, "ωB97M(2)": -4.9, "CCSD(T)": -4.6}, "spread_across_methods_in_powers_of_ten": 2.3, "in_ωB97M-V": {"set_by": "the products' parting", "ΔH_kJ_per_mol": 302, "log10_of_the_prefactor_of_exp(−ΔH/RT)_per_s": 19.6}}}, "species": [{"species": "AsCl2(OEt)", "name": "dichloro(ethoxy)arsine", "formula": "C2H5AsCl2O", "spin": "singlet", "starts_relaxed": {"by the learned potential": 32, "by DFT, until clearly higher": 2}, "in_PBE0-D3(BJ)": {"bonds_to_the_centre": [{"ligand": "Cl", "count": 2, "distances_Å": {"As–Cl": 2.194}, "bond_order": 0.87, "relaxed_force_constant_N_per_m": 204, "ligand's_intrinsic_charge_e": -0.32}, {"ligand": "OEt", "count": 1, "distances_Å": {"As–O": 1.741}, "bond_order": 0.9, "relaxed_force_constant_N_per_m": 390, "ligand's_intrinsic_charge_e": -0.34}], "angles_degrees": {"Cl–As–Cl": [98], "Cl–As–O": [101]}, "centre's_charge_e": {"intrinsic": 0.98, "Bader": 1.55}, "dipole_moment_D": 1.61, "highest_filled_level_eV": -8.46, "orbital_gap_eV": 7.07, "zero_point_energy_kJ_per_mol": 192.7, "entropy_at_298_K_J_per_mol_K": 390, "strongest_harmonic_infrared_bands_[cm⁻¹,km/mol]": [[372, 100], [399, 43], [684, 63], [941, 72], [1078, 185]], "atoms_Å": "As 0.000 0.000 0.000; Cl 1.399 -1.504 -0.770; Cl 0.264 1.489 -1.589; C -3.227 -1.722 -1.777; C -1.825 -1.173 -1.784; O -1.521 -0.705 -0.467; H -3.315 -2.552 -1.075; H -3.485 -2.084 -2.773; H -3.944 -0.950 -1.494; H -1.728 -0.340 -2.486; H -1.100 -1.942 -2.064"}}, {"species": "AsCl2", "name": "arsenic dichloride", "formula": "AsCl2", "spin": "doublet", "⟨S²⟩_in_ωB97M-V": 0.753, "starts_relaxed": {"by the learned potential": 8, "by DFT, until clearly higher": 3}, "in_PBE0-D3(BJ)": {"bonds_to_the_centre": [{"ligand": "Cl", "count": 2, "distances_Å": {"As–Cl": 2.158}, "bond_order": 1.02, "relaxed_force_constant_N_per_m": 240, "ligand's_intrinsic_charge_e": -0.25}], "angles_degrees": {"Cl–As–Cl": [101]}, "centre's_charge_e": {"intrinsic": 0.51, "Bader": 0.94}, "centre's_intrinsic_spin_population": 0.87, "dipole_moment_D": 1.55, "highest_filled_level_eV": -6.62, "orbital_gap_eV": 3.27, "zero_point_energy_kJ_per_mol": 5.9, "entropy_at_298_K_J_per_mol_K": 300, "strongest_harmonic_infrared_bands_[cm⁻¹,km/mol]": [[161, 1], [402, 94], [425, 27]], "atoms_Å": "As 0.000 0.000 0.000; Cl -0.636 -0.340 2.035; Cl 1.791 -1.202 -0.069"}}, {"species": "OEt", "name": "ethoxyl radical", "formula": "C2H5O", "smiles": "CC[O]", "spin": "doublet", "⟨S²⟩_in_ωB97M-V": 0.754}], "run_times": ["search over shapes, conformers and spins, with the learned potential OrbMol-v2, 3 runs (3 to 11 atoms): 11 to 68 s each on 4 vCPUs (AMD EPYC).", "PBE0-D3(BJ) relaxations and vibrations, in the DFT code, 3 runs (3 to 11 atoms): 45 to 222 s each on 4 vCPUs (AMD EPYC).", "single points in four functionals, with PBE0's charges and bond orders, in the DFT code, 3 runs (3 to 11 atoms): 31 to 65 s each on 4 vCPUs (AMD EPYC).", "CCSD(T) in a triple-zeta basis, and MP2 in a quadruple-zeta one, in the DFT code (11 atoms): 82 s on 16 vCPUs (AMD EPYC).", "CCSD(T) in a triple-zeta basis, and MP2 in a quadruple-zeta one, in the DFT code (3 atoms): 23 s on 4 vCPUs (AMD EPYC).", "CCSD(T) in a triple-zeta basis, and MP2 in a quadruple-zeta one, in the DFT code (8 atoms): 27 s on 8 vCPUs (AMD EPYC).", "PBE0-D3(BJ) single points of the two unrelaxed fragments, in the DFT code (8 atoms): 6 s on 4 vCPUs (AMD EPYC)."]}